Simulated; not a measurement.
{"material": "amorphous MgSnO₃ on Ge", "family": "amorphous insulators on silicon, germanium and other cubic channels", "design": {"channel": "Ge", "host": "Sn", "guest": "Mg", "share": 0.5, "nitrogen": 0}, "what": "one periodic stack of amorphous MgSnO₃ and Ge(001), with two interfaces", "formula": "Mg29Sn29Ge88O103", "method": "A stack is periodic, with two abrupt interfaces on Ge(001), and has no native oxide, interlayer, hydrogen or fixed charge. The insulator has just enough extra anions to take the electrons of the faces' cut bonds. The insulator was melted and quenched between the faces by the learned potential PET-MAD, with every mass set to 25 u, under restraints that keep the channel whole, its back bonds free of anions, the anions apart and the film unpolarised. Then r²SCAN relaxed it for up to about eight steps at one k-point, with the channel's inner planes held, and lined up the two sides by the potentials at their atoms. The insulator's edges are medians over 6 cells of the glass alone, which PET-MAD quenched and r²SCAN relaxed. They are from PBE0 with 1/ε∞ of exact exchange, in one snapshot of PET-MAD's zero-point and 300 K vibrations. The channel's edges are HSE06's at r²SCAN's lattice, with the valence edge raised as spin–orbit coupling raises r²SCAN's. The code is our DFT code, but for the channel's lattice and spin–orbit shift and the glass's ε∞, which are VASP's.", "check_against_measurements": {"summary": "This method failed its check, against internal photoemission from one group on 12 channels and photoemission from seven groups on silicon. Between channels, a change in the insulator's conduction edge over the channel's valence edge was 0.68 eV off (root mean square), where 0.5 was allowed and predicting no change gives 0.70. A change of insulator was 0.69 eV off for electrons, against 0.64, and 0.87 for holes, against 0.92. Without silica, both were about twice as far off as predicting no change. Against internal photoemission, the conduction edges of insulators other than silica lay 0.5 eV too low on silicon, on average, and 0.5 eV too high on germanium. Barriers for holes were 0.7 eV too high on average, and Al₂O₃'s and HfO₂'s on silicon 0.9 to 2.3 eV too high. Nine of the alloy channels weren't compared, SiGe among them. The channel's gap, which the barrier for electrons subtracts, is unchecked, as are the density, the permittivity and the bonds.", "properties": {}}, "caveats": ["The potential feels no long-range field, and it sets where the ions near the interface end up, and so the interface's dipole. Melting eight pairs again in r²SCAN moved their mean barriers by up to 0.7 eV, and the standard errors leave that out.", "A stack has a gap if r²SCAN gives it over 0.3 eV at its one k-point. The others are averaged in, and the mean is unsound if they are the majority.", "By our own rule, a cell is partly crystallised if its cations' strongest Bragg peak is over half a perfect crystal's. Glassy ones have 0.15 to 0.4 of it, and some lie between.", "The hybrid's gaps of these glasses can miss those of real films by about 2 eV either way. Silica's is 9.9 eV against a measured 8.9 (Afanas'ev and Stesmans, 2000)."], "this_stack": {"electron_barrier_ev": null, "hole_barrier_ev": null, "r2scan_gap_at_one_k_point_ev": 0.141}, "mean_of_all_stacks": {"electron_barrier_ev": null, "hole_barrier_ev": null, "percent_with_a_gap": 30.0}, "partly_crystallised": false, "strongest_bragg_peak_of_the_cations": 0.266, "mean_atom_of_the_channel_faces": {"bonds_to_insulator_anions": 2.125, "bonds_to_insulator_cations": 0.125, "bonds_along_the_face": 0.0, "share_with_under_four_bonds": 0.0}, "largest_force_left_ev_angstrom": 0.091, "quench_ps": 14.1, "structure_from_learned_potential": {"lattice_angstrom": [[11.361, 0.0, 0.0], [0.0, 11.361, 0.0], [0.0, 0.0, 32.526]], "sites_fractional": [["Ge", 0.0211, 0.0106, 0.436], ["Ge", 0.2256, 0.2437, 0.4278], ["Ge", 0.0272, 0.517, 0.4354], ["Ge", 0.233, 0.7356, 0.436], ["Ge", 0.5256, 0.0221, 0.438], ["Ge", 0.7366, 0.2345, 0.4348], ["Ge", 0.5095, 0.5079, 0.4414], ["Ge", 0.762, 0.7793, 0.4454], ["Ge", 0.123, 0.3853, 0.3853], ["Ge", 0.3761, 0.1223, 0.3941], ["Ge", 0.1229, 0.8698, 0.3911], ["Ge", 0.3888, 0.636, 0.3952], ["Ge", 0.6174, 0.3728, 0.3936], ["Ge", 0.8784, 0.1228, 0.3937], ["Ge", 0.6298, 0.8783, 0.3947], ["Ge", 0.8684, 0.6301, 0.3999], ["Ge", 0.9972, 0.2499, 0.3485], ["Ge", 0.2513, 0.9979, 0.35], ["Ge", 0.9926, 0.7459, 0.3506], ["Ge", 0.2616, 0.5096, 0.3492], ["Ge", 0.4969, 0.248, 0.3494], ["Ge", 0.7527, 0.0005, 0.3501], ["Ge", 0.5056, 0.7569, 0.35], ["Ge", 0.7489, 0.5011, 0.3526], ["Ge", 0.125, 0.125, 0.3056], ["Ge", 0.375, 0.375, 0.3056], ["Ge", 0.125, 0.625, 0.3056], ["Ge", 0.375, 0.875, 0.3056], ["Ge", 0.625, 0.125, 0.3056], ["Ge", 0.875, 0.375, 0.3056], ["Ge", 0.625, 0.625, 0.3056], ["Ge", 0.875, 0.875, 0.3056], ["Ge", 0.0, 0.0, 0.262], ["Ge", 0.25, 0.25, 0.262], ["Ge", 0.0, 0.5, 0.262], ["Ge", 0.25, 0.75, 0.262], ["Ge", 0.5, 0.0, 0.262], ["Ge", 0.75, 0.25, 0.262], ["Ge", 0.5, 0.5, 0.262], ["Ge", 0.75, 0.75, 0.262], ["Ge", 0.125, 0.375, 0.2183], ["Ge", 0.375, 0.125, 0.2183], ["Ge", 0.125, 0.875, 0.2183], ["Ge", 0.375, 0.625, 0.2183], ["Ge", 0.625, 0.375, 0.2183], ["Ge", 0.875, 0.125, 0.2183], ["Ge", 0.625, 0.875, 0.2183], ["Ge", 0.875, 0.625, 0.2183], ["Ge", 0.0, 0.25, 0.1746], ["Ge", 0.25, 0.0, 0.1746], ["Ge", 0.0, 0.75, 0.1746], ["Ge", 0.25, 0.5, 0.1746], ["Ge", 0.5, 0.25, 0.1746], ["Ge", 0.75, 0.0, 0.1746], ["Ge", 0.5, 0.75, 0.1746], ["Ge", 0.75, 0.5, 0.1746], ["Ge", 0.125, 0.125, 0.131], ["Ge", 0.375, 0.375, 0.131], ["Ge", 0.125, 0.625, 0.131], ["Ge", 0.375, 0.875, 0.131], ["Ge", 0.625, 0.125, 0.131], ["Ge", 0.875, 0.375, 0.131], ["Ge", 0.625, 0.625, 0.131], ["Ge", 0.875, 0.875, 0.131], ["Ge", 0.9983, 0.0052, 0.0861], ["Ge", 0.2468, 0.2534, 0.0848], ["Ge", 0.0069, 0.4957, 0.0859], ["Ge", 0.2482, 0.7456, 0.0847], ["Ge", 0.5031, 0.0022, 0.0878], ["Ge", 0.7467, 0.2487, 0.0849], ["Ge", 0.4966, 0.5031, 0.0851], ["Ge", 0.754, 0.7458, 0.0868], ["Ge", 0.1404, 0.3903, 0.0374], ["Ge", 0.3825, 0.1284, 0.0438], ["Ge", 0.1236, 0.8798, 0.0433], ["Ge", 0.3639, 0.6144, 0.0363], ["Ge", 0.6142, 0.3705, 0.0414], ["Ge", 0.8705, 0.1201, 0.0387], ["Ge", 0.625, 0.8723, 0.0467], ["Ge", 0.881, 0.6208, 0.0427], ["Ge", 0.9782, 0.2779, 0.0003], ["Ge", 0.2802, 0.9814, 0.0022], ["Ge", 0.9861, 0.767, 0.9984], ["Ge", 0.3001, 0.4851, 0.9711], ["Ge", 0.471, 0.2535, 0.9866], ["Ge", 0.7574, 0.9679, 0.996], ["Ge", 0.487, 0.7681, 0.0013], ["Ge", 0.7649, 0.483, 0.9998], ["O", 0.6571, 0.0127, 0.7038], ["O", 0.2835, 0.0876, 0.8644], ["O", 0.9438, 0.0923, 0.7224], ["Mg", 0.6762, 0.3926, 0.5104], ["O", 0.1567, 0.6024, 0.4509], ["Mg", 0.537, 0.8257, 0.5184], ["O", 0.6002, 0.4384, 0.7744], ["O", 0.6252, 0.5251, 0.4764], ["O", 0.0178, 0.2425, 0.8667], ["Mg", 0.166, 0.0335, 0.673], ["Sn", 0.6904, 0.7943, 0.6094], ["O", 0.1873, 0.9144, 0.7195], ["O", 0.7175, 0.554, 0.9535], ["Mg", 0.4359, 0.0512, 0.5363], ["O", 0.7621, 0.2864, 0.7086], ["Mg", 0.7716, 0.3128, 0.649], ["O", 0.0024, 0.4842, 0.8789], ["O", 0.8986, 0.2692, 0.7831], ["O", 0.9278, 0.3615, 0.6334], ["O", 0.1127, 0.141, 0.4448], ["O", 0.8117, 0.192, 0.6035], ["O", 0.2381, 0.6136, 0.8563], ["O", 0.789, 0.2928, 0.481], ["Sn", 0.5375, 0.2801, 0.598], ["O", 0.3854, 0.3062, 0.6239], ["O", 0.3805, 0.5863, 0.7692], ["O", 0.26, 0.8077, 0.482], ["O", 0.7751, 0.2415, 0.9008], ["Sn", 0.3902, 0.7673, 0.6788], ["Mg", 0.5653, 0.913, 0.9264], ["Sn", 0.2545, 0.2423, 0.831], ["O", 0.5748, 0.1519, 0.5551], ["O", 0.3881, 0.1398, 0.7918], ["Sn", 0.7823, 0.6387, 0.5338], ["O", 0.5905, 0.328, 0.9599], ["Mg", 0.6175, 0.8972, 0.75], ["Mg", 0.1435, 0.1846, 0.5074], ["O", 0.6233, 0.1377, 0.4519], ["O", 0.3916, 0.8841, 0.9811], ["O", 0.4234, 0.5588, 0.604], ["O", 0.8494, 0.839, 0.9762], ["O", 0.1414, 0.2709, 0.6334], ["Sn", 0.0465, 0.2116, 0.7497], ["O", 0.071, 0.8583, 0.5588], ["O", 0.6889, 0.7559, 0.4942], ["Sn", 0.0712, 0.4184, 0.6622], ["O", 0.9075, 0.7061, 0.8964], ["O", 0.642, 0.7294, 0.7678], ["O", 0.5798, 0.7637, 0.958], ["O", 0.2422, 0.2991, 0.8908], ["O", 0.2399, 0.6851, 0.703], ["Sn", 0.2181, 0.9155, 0.5279], ["Sn", 0.3179, 0.2618, 0.6819], ["O", 0.0393, 0.3696, 0.7223], ["Sn", 0.2612, 0.5173, 0.8058], ["Mg", 0.0881, 0.6426, 0.9048], ["O", 0.218, 0.0335, 0.9554], ["Sn", 0.118, 0.7767, 0.7505], ["Mg", 0.9958, 0.526, 0.7472], ["O", 0.5979, 0.1354, 0.6326], ["O", 0.0192, 0.2306, 0.9474], ["O", 0.4777, 0.1982, 0.71], ["O", 0.7826, 0.9378, 0.6295], ["Mg", 0.9039, 0.8955, 0.7771], ["O", 0.9937, 0.7885, 0.6493], ["O", 0.9884, 0.9748, 0.905], ["O", 0.1493, 0.3765, 0.8074], ["O", 0.6937, 0.8272, 0.8897], ["Mg", 0.6922, 0.0707, 0.8201], ["O", 0.5433, 0.3873, 0.5481], ["Mg", 0.3927, 0.748, 0.5862], ["Mg", 0.9802, 0.3709, 0.8276], ["O", 0.0544, 0.9708, 0.4891], ["Sn", 0.9272, 0.8691, 0.5159], ["Sn", 0.5036, 0.0529, 0.6776], ["O", 0.0344, 0.4357, 0.4807], ["O", 0.2731, 0.7772, 0.6307], ["O", 0.6537, 0.2069, 0.7776], ["Sn", 0.4345, 0.0139, 0.8389], ["Sn", 0.4868, 0.2831, 0.7676], ["O", 0.6986, 0.5983, 0.8386], ["Sn", 0.9091, 0.1362, 0.897], ["O", 0.3919, 0.4864, 0.4762], ["O", 0.0219, 0.5791, 0.687], ["O", 0.3858, 0.3711, 0.8178], ["Mg", 0.8692, 0.6684, 0.6889], ["O", 0.5726, 0.9274, 0.8103], ["Sn", 0.0882, 0.3612, 0.9106], ["Sn", 0.9943, 0.2123, 0.6036], ["O", 0.8877, 0.4998, 0.8015], ["O", 0.1311, 0.6097, 0.773], ["O", 0.1944, 0.1627, 0.7155], ["Sn", 0.3337, 0.7655, 0.8586], ["Mg", 0.1609, 0.9616, 0.8382], ["O", 0.4411, 0.8911, 0.8844], ["Mg", 0.5512, 0.4962, 0.8364], ["Mg", 0.2975, 0.1573, 0.9228], ["Mg", 0.2141, 0.4598, 0.4926], ["O", 0.0798, 0.7513, 0.9554], ["O", 0.4438, 0.69, 0.5318], ["O", 0.3369, 0.0798, 0.6587], ["O", 0.1449, 0.1303, 0.796], ["Mg", 0.8036, 0.6537, 0.7797], ["O", 0.4609, 0.8982, 0.7105], ["O", 0.2503, 0.4323, 0.6722], ["O", 0.1288, 0.539, 0.6157], ["O", 0.7664, 0.9903, 0.7714], ["O", 0.6491, 0.6416, 0.5772], ["O", 0.7218, 0.6715, 0.6548], ["O", 0.1829, 0.8312, 0.8808], ["Mg", 0.7425, 0.7215, 0.9412], ["O", 0.1627, 0.4974, 0.9422], ["O", 0.6318, 0.4027, 0.6318], ["O", 0.5732, 0.3943, 0.8819], ["O", 0.8782, 0.3867, 0.9811], ["O", 0.8542, 0.9035, 0.4585], ["O", 0.5151, 0.772, 0.6314], ["O", 0.4791, 0.6075, 0.6912], ["O", 0.245, 0.2969, 0.4772], ["Sn", 0.7098, 0.058, 0.5848], ["O", 0.5675, 0.1172, 0.8607], ["Mg", 0.5441, 0.5969, 0.7501], ["Mg", 0.5654, 0.4875, 0.9335], ["O", 0.6931, 0.015, 0.9502], ["Mg", 0.3253, 0.5252, 0.7153], ["O", 0.9157, 0.7001, 0.498], ["O", 0.3137, 0.9007, 0.8106], ["O", 0.0426, 0.0477, 0.6264], ["Mg", 0.922, 0.3577, 0.515], ["O", 0.6229, 0.9091, 0.5669], ["O", 0.4795, 0.6736, 0.8433], ["Sn", 0.6326, 0.7637, 0.8331], ["O", 0.4655, 0.1545, 0.9397], ["O", 0.8093, 0.4708, 0.5366], ["O", 0.3334, 0.3273, 0.9731], ["O", 0.8716, 0.9986, 0.5554], ["O", 0.3707, 0.8978, 0.5577], ["O", 0.0208, 0.2438, 0.5446], ["O", 0.8309, 0.0309, 0.8535], ["Sn", 0.7739, 0.3893, 0.7614], ["Sn", 0.9513, 0.9076, 0.6065], ["O", 0.065, 0.8833, 0.7966], ["O", 0.8219, 0.7954, 0.8193], ["O", 0.4903, 0.9654, 0.486], ["Mg", 0.2783, 0.4434, 0.6078], ["Mg", 0.2606, 0.0325, 0.7589], ["Sn", 0.7696, 0.1234, 0.7323], ["Sn", 0.6014, 0.2358, 0.9054], ["Sn", 0.4342, 0.5221, 0.5378], ["Mg", 0.856, 0.5697, 0.8617], ["O", 0.9376, 0.7501, 0.7408], ["O", 0.2654, 0.0817, 0.5248], ["O", 0.8094, 0.5397, 0.7298], ["O", 0.8463, 0.7707, 0.5733], ["Mg", 0.1294, 0.9029, 0.931], ["O", 0.2744, 0.4629, 0.5479], ["Sn", 0.5761, 0.573, 0.6353], ["O", 0.3597, 0.363, 0.7345], ["Sn", 0.1321, 0.6809, 0.6499], ["Sn", 0.8658, 0.8661, 0.8751], ["O", 0.411, 0.5508, 0.9432]]}, "structure_after_r2scan": {"lattice_angstrom": [[11.361, 0.0, 0.0], [0.0, 11.361, 0.0], [0.0, 0.0, 32.526]], "sites_fractional": [["Ge", 0.0287, 0.0146, 0.4337], ["Ge", 0.2292, 0.2482, 0.4307], ["Ge", 0.0255, 0.5165, 0.4358], ["Ge", 0.231, 0.7341, 0.4364], ["Ge", 0.5247, 0.0234, 0.4384], ["Ge", 0.7356, 0.231, 0.4366], ["Ge", 0.4999, 0.5006, 0.4383], ["Ge", 0.7544, 0.7752, 0.4447], ["Ge", 0.1246, 0.3858, 0.3869], ["Ge", 0.3753, 0.1245, 0.3957], ["Ge", 0.1255, 0.8688, 0.3908], ["Ge", 0.3879, 0.6389, 0.395], ["Ge", 0.6204, 0.3693, 0.3941], ["Ge", 0.8776, 0.1226, 0.3948], ["Ge", 0.6264, 0.8798, 0.3948], ["Ge", 0.8672, 0.6292, 0.4009], ["Ge", 0.9983, 0.2503, 0.3488], ["Ge", 0.2528, 0.9994, 0.3498], ["Ge", 0.9922, 0.7458, 0.3505], ["Ge", 0.2609, 0.5096, 0.3491], ["Ge", 0.4971, 0.2473, 0.3494], ["Ge", 0.7531, 0.0004, 0.3499], ["Ge", 0.5051, 0.7575, 0.3489], ["Ge", 0.7485, 0.5009, 0.3523], ["Ge", 0.125, 0.125, 0.3056], ["Ge", 0.375, 0.375, 0.3056], ["Ge", 0.125, 0.625, 0.3056], ["Ge", 0.375, 0.875, 0.3056], ["Ge", 0.625, 0.125, 0.3056], ["Ge", 0.875, 0.375, 0.3056], ["Ge", 0.625, 0.625, 0.3056], ["Ge", 0.875, 0.875, 0.3056], ["Ge", 0.0, 0.0, 0.262], ["Ge", 0.25, 0.25, 0.262], ["Ge", 0.0, 0.5, 0.262], ["Ge", 0.25, 0.75, 0.262], ["Ge", 0.5, 0.0, 0.262], ["Ge", 0.75, 0.25, 0.262], ["Ge", 0.5, 0.5, 0.262], ["Ge", 0.75, 0.75, 0.262], ["Ge", 0.125, 0.375, 0.2183], ["Ge", 0.375, 0.125, 0.2183], ["Ge", 0.125, 0.875, 0.2183], ["Ge", 0.375, 0.625, 0.2183], ["Ge", 0.625, 0.375, 0.2183], ["Ge", 0.875, 0.125, 0.2183], ["Ge", 0.625, 0.875, 0.2183], ["Ge", 0.875, 0.625, 0.2183], ["Ge", 0.0, 0.25, 0.1746], ["Ge", 0.25, 0.0, 0.1746], ["Ge", 0.0, 0.75, 0.1746], ["Ge", 0.25, 0.5, 0.1746], ["Ge", 0.5, 0.25, 0.1746], ["Ge", 0.75, 0.0, 0.1746], ["Ge", 0.5, 0.75, 0.1746], ["Ge", 0.75, 0.5, 0.1746], ["Ge", 0.125, 0.125, 0.131], ["Ge", 0.375, 0.375, 0.131], ["Ge", 0.125, 0.625, 0.131], ["Ge", 0.375, 0.875, 0.131], ["Ge", 0.625, 0.125, 0.131], ["Ge", 0.875, 0.375, 0.131], ["Ge", 0.625, 0.625, 0.131], ["Ge", 0.875, 0.875, 0.131], ["Ge", 0.9988, 0.0037, 0.0867], ["Ge", 0.248, 0.2512, 0.0854], ["Ge", 0.0069, 0.495, 0.0858], ["Ge", 0.2493, 0.7444, 0.0857], ["Ge", 0.5028, 0.0007, 0.0888], ["Ge", 0.7448, 0.2488, 0.0856], ["Ge", 0.4971, 0.5034, 0.0861], ["Ge", 0.7544, 0.745, 0.0878], ["Ge", 0.1338, 0.3789, 0.0371], ["Ge", 0.3791, 0.1217, 0.0442], ["Ge", 0.1211, 0.8749, 0.0441], ["Ge", 0.3604, 0.6102, 0.0378], ["Ge", 0.6071, 0.3649, 0.0425], ["Ge", 0.8646, 0.1141, 0.0401], ["Ge", 0.6219, 0.8683, 0.0479], ["Ge", 0.8754, 0.6156, 0.0431], ["Ge", 0.9685, 0.2703, 0.0026], ["Ge", 0.2752, 0.9762, 0.0032], ["Ge", 0.9806, 0.7625, 0.0009], ["Ge", 0.2788, 0.4644, 0.9778], ["Ge", 0.4658, 0.2435, 0.9881], ["Ge", 0.753, 0.962, 0.9979], ["Ge", 0.482, 0.7635, 0.0043], ["Ge", 0.7566, 0.4758, 0.0017], ["O", 0.6472, 0.0063, 0.7053], ["O", 0.2825, 0.0884, 0.8649], ["O", 0.9402, 0.0913, 0.7198], ["Mg", 0.6732, 0.3873, 0.5131], ["O", 0.1499, 0.6057, 0.4525], ["Mg", 0.5356, 0.8213, 0.5173], ["O", 0.5909, 0.4321, 0.7737], ["O", 0.5894, 0.5128, 0.484], ["O", 0.0031, 0.2314, 0.8685], ["Mg", 0.1532, 0.0285, 0.6734], ["Sn", 0.6801, 0.7914, 0.6132], ["O", 0.1761, 0.909, 0.7207], ["O", 0.7069, 0.5456, 0.9553], ["Mg", 0.4315, 0.0461, 0.5361], ["O", 0.7588, 0.2793, 0.7081], ["Mg", 0.7701, 0.3071, 0.649], ["O", 0.9865, 0.4739, 0.881], ["O", 0.8943, 0.2599, 0.7829], ["O", 0.9262, 0.3552, 0.633], ["O", 0.1132, 0.145, 0.4453], ["O", 0.8064, 0.1837, 0.6047], ["O", 0.2306, 0.6129, 0.8566], ["O", 0.7865, 0.2909, 0.4835], ["Sn", 0.5304, 0.2715, 0.5987], ["O", 0.3785, 0.303, 0.6239], ["O", 0.3731, 0.5784, 0.7703], ["O", 0.2567, 0.8032, 0.4836], ["O", 0.7644, 0.2354, 0.9012], ["Sn", 0.3856, 0.7631, 0.6792], ["Mg", 0.5509, 0.9083, 0.9302], ["Sn", 0.2486, 0.239, 0.8316], ["O", 0.5719, 0.147, 0.5552], ["O", 0.385, 0.1351, 0.7911], ["Sn", 0.7827, 0.6409, 0.5378], ["O", 0.5805, 0.3218, 0.9603], ["Mg", 0.6085, 0.8925, 0.7513], ["Mg", 0.1383, 0.1775, 0.5083], ["O", 0.6219, 0.1369, 0.4552], ["O", 0.3896, 0.8808, 0.9829], ["O", 0.4201, 0.5712, 0.6109], ["O", 0.8417, 0.8311, 0.9796], ["O", 0.1317, 0.2519, 0.64], ["Sn", 0.0427, 0.206, 0.7496], ["O", 0.0659, 0.8572, 0.5587], ["O", 0.6864, 0.7423, 0.4947], ["Sn", 0.0689, 0.4124, 0.6623], ["O", 0.8914, 0.6948, 0.8995], ["O", 0.6346, 0.7259, 0.7692], ["O", 0.5698, 0.7545, 0.9597], ["O", 0.2283, 0.2939, 0.8911], ["O", 0.2352, 0.6794, 0.7036], ["Sn", 0.2164, 0.91, 0.5289], ["Sn", 0.3082, 0.2534, 0.6808], ["O", 0.0369, 0.365, 0.7229], ["Sn", 0.2509, 0.5141, 0.8068], ["Mg", 0.0644, 0.6232, 0.9111], ["O", 0.2135, 0.0271, 0.956], ["Sn", 0.1088, 0.7714, 0.7511], ["Mg", 0.9873, 0.5202, 0.7473], ["O", 0.5879, 0.1241, 0.6325], ["O", 0.005, 0.2196, 0.9491], ["O", 0.4705, 0.1903, 0.709], ["O", 0.7759, 0.9355, 0.631], ["Mg", 0.8945, 0.8833, 0.7799], ["O", 0.9936, 0.7875, 0.6516], ["O", 0.9702, 0.9656, 0.911], ["O", 0.1405, 0.3726, 0.8093], ["O", 0.6819, 0.82, 0.8916], ["Mg", 0.6894, 0.069, 0.8204], ["O", 0.5406, 0.3863, 0.552], ["Mg", 0.3934, 0.7427, 0.5874], ["Mg", 0.9702, 0.3605, 0.8288], ["O", 0.0542, 0.9742, 0.4882], ["Sn", 0.9292, 0.8726, 0.5129], ["Sn", 0.4943, 0.0419, 0.6773], ["O", 0.0308, 0.4368, 0.4822], ["O", 0.268, 0.7733, 0.6315], ["O", 0.6517, 0.207, 0.7769], ["Sn", 0.4306, 0.0129, 0.8393], ["Sn", 0.4796, 0.2766, 0.7662], ["O", 0.6861, 0.5925, 0.8383], ["Sn", 0.8956, 0.1264, 0.9004], ["O", 0.3729, 0.4826, 0.4701], ["O", 0.0153, 0.5729, 0.6869], ["O", 0.3776, 0.3656, 0.8183], ["Mg", 0.8616, 0.6608, 0.6902], ["O", 0.5693, 0.9258, 0.8116], ["Sn", 0.0734, 0.349, 0.912], ["Sn", 0.9895, 0.2028, 0.6048], ["O", 0.8729, 0.4865, 0.8038], ["O", 0.1217, 0.6047, 0.7738], ["O", 0.191, 0.1546, 0.7173], ["Sn", 0.3229, 0.767, 0.8584], ["Mg", 0.1549, 0.9638, 0.8368], ["O", 0.435, 0.889, 0.8845], ["Mg", 0.5373, 0.4917, 0.8366], ["Mg", 0.292, 0.1581, 0.9257], ["Mg", 0.2071, 0.459, 0.4939], ["O", 0.0701, 0.7439, 0.9565], ["O", 0.4459, 0.686, 0.5334], ["O", 0.3274, 0.0729, 0.6593], ["O", 0.1398, 0.1257, 0.797], ["Mg", 0.7918, 0.6425, 0.7823], ["O", 0.4458, 0.8955, 0.714], ["O", 0.2463, 0.4268, 0.6718], ["O", 0.1267, 0.5337, 0.6161], ["O", 0.7639, 0.987, 0.7719], ["O", 0.644, 0.6364, 0.5813], ["O", 0.7082, 0.6674, 0.6593], ["O", 0.1769, 0.8398, 0.8805], ["Mg", 0.733, 0.714, 0.9442], ["O", 0.1446, 0.4823, 0.9449], ["O", 0.6254, 0.3908, 0.6348], ["O", 0.5626, 0.395, 0.8834], ["O", 0.8714, 0.381, 0.9832], ["O", 0.8459, 0.8982, 0.4587], ["O", 0.5077, 0.8024, 0.6348], ["O", 0.4755, 0.6062, 0.693], ["O", 0.242, 0.2927, 0.4818], ["Sn", 0.7041, 0.0503, 0.5849], ["O", 0.5606, 0.1225, 0.8586], ["Mg", 0.5368, 0.5939, 0.751], ["Mg", 0.5492, 0.4829, 0.9367], ["O", 0.6908, 0.0049, 0.9512], ["Mg", 0.3216, 0.5194, 0.7154], ["O", 0.9202, 0.7005, 0.5052], ["O", 0.3089, 0.9004, 0.8104], ["O", 0.0315, 0.038, 0.6263], ["Mg", 0.9197, 0.358, 0.5163], ["O", 0.6215, 0.9006, 0.567], ["O", 0.4689, 0.6733, 0.8444], ["Sn", 0.6233, 0.7601, 0.8346], ["O", 0.4633, 0.1432, 0.9399], ["O", 0.8047, 0.472, 0.5382], ["O", 0.322, 0.3057, 0.9729], ["O", 0.8631, 0.9868, 0.5553], ["O", 0.3683, 0.8919, 0.5584], ["O", 0.0183, 0.2409, 0.5468], ["O", 0.8226, 0.022, 0.8556], ["Sn", 0.7646, 0.3782, 0.762], ["Sn", 0.9429, 0.8959, 0.6061], ["O", 0.0575, 0.8762, 0.7975], ["O", 0.8138, 0.7872, 0.8221], ["O", 0.4883, 0.9624, 0.4863], ["Mg", 0.2874, 0.4552, 0.6074], ["Mg", 0.2606, 0.0249, 0.7581], ["Sn", 0.7664, 0.1153, 0.7311], ["Sn", 0.5911, 0.2345, 0.9057], ["Sn", 0.4415, 0.5179, 0.528], ["Mg", 0.8384, 0.5569, 0.8646], ["O", 0.9288, 0.7396, 0.7427], ["O", 0.2594, 0.0768, 0.528], ["O", 0.8039, 0.5303, 0.7313], ["O", 0.8401, 0.7554, 0.583], ["Mg", 0.1205, 0.8973, 0.9324], ["O", 0.2838, 0.4719, 0.5477], ["Sn", 0.5755, 0.5604, 0.6366], ["O", 0.3517, 0.3557, 0.7341], ["Sn", 0.1281, 0.6763, 0.6503], ["Sn", 0.8539, 0.8572, 0.8784], ["O", 0.3923, 0.532, 0.9507]]}, "definitions": "The barrier for holes is the channel's valence edge less the insulator's, and that for electrons is the insulator's conduction edge less the channel's. By our own rule, the glass's valence edge passes over one filled level for every 20 anions, which in oxides usually puts it 0.2 to 0.7 eV under the highest, and with nitrogen can put it further. Its conduction edge passes over up to as many empty levels that are spread over fewer than ten atoms.", "notes_on_the_results": {"why_null": "Most of this design's stacks have no gap, so charge can cross their interfaces and pin the line-up. The mean barriers are left null, as are those of each stack with no gap."}, "run_times": ["r²SCAN and HSE06 on the channel's crystal in our DFT code (8 atoms): 44 s on 16 vCPUs (Intel Xeon).", "melt, quench and vibrations of the glass with PET-MAD, 6 runs (120 atoms): 2,056 to 3,907 s each on 4 vCPUs (AMD EPYC).", "r²SCAN relaxation of the glass in our DFT code, 6 runs (120 atoms): 142 to 683 s each on 16 vCPUs (AMD EPYC, Intel Xeon).", "levels of the glass in our DFT code, once with HSE06 and twice with dielectric-dependent PBE0, 6 runs (120 atoms): 348 to 706 s each on 16 vCPUs (AMD EPYC, Intel Xeon).", "melt and quench of the insulator on the channel with PET-MAD, 10 runs (249 atoms): 599 to 1,864 s each on 16 vCPUs (AMD EPYC, Intel Xeon).", "r²SCAN relaxation of the stack in our DFT code, 10 runs (249 atoms): 312 to 778 s each on 16 vCPUs (AMD EPYC, Intel Xeon)."]}